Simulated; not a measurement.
{"formula": "YbP", "space_group": "Fm-3m", "property": "the elastic constants, and the bulk, shear and Young's moduli", "method": {"name": "small strains, starting from the crystal as relaxed in revPBE", "program": "our DFT code", "run_in": "revPBE", "as_run": ["Our DFT code strained the relaxed crystal, in revPBE."], "in_general": "The cell is strained slightly along each independent direction, its atoms are relaxed, and the elastic constants are read from the stresses, in the ground state's own method and magnetic order. The moduli are Hill's means for a dense polycrystal at 0 K. They say how a perfect crystal gives at first, and nothing of when it yields or breaks. Our DFT code, VASP or ABINIT gives the forces and stresses, and our own scripts fit the constants to them. Outside our DFT code they also relax the atoms, and they correct VASP's stress for its cutoff."}, "notes": ["Our DFT code strained the relaxed crystal, in revPBE."], "structure": {"cell": {"a": 5.667}, "sites": [["Yb", "4a", 0, 0, 0], ["P", "4b", 0.5, 0.5, 0.5]], "relaxed_in": "revPBE", "starting_structure": "a calculated one from the Materials Project"}, "values": {"bulk_modulus_in_GPa": 62, "shear_modulus_in_GPa": 37, "Young's_modulus_in_GPa": 92}, "notes_on_the_results": {"notes": ["Elastic constants in GPa (atoms relaxed under strains of about 2%): C₁₁ = 151, C₁₂ = 17.3, C₄₄ = 24.1.", "A polycrystal, by Hill's mean: bulk modulus 62.0 GPa, shear modulus 36.9 GPa, Young's modulus 92.3 GPa, Poisson's ratio 0.25."]}, "run_times": {"this_calculation": ["Our DFT code, revPBE relaxation in a fixed cell for the elastic constants, 2 runs (2 atoms, 20×20×20 k-mesh, 1 step): 4 to 8 s each on 16 vCPUs (AMD EPYC)."]}}